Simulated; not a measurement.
{"formula": "Zn5Te4S", "space_group": "Imm2", "property": "point defect", "of": {"defect": "Li on Zn's site", "site": ["Zn", "2a", 0, 0, 0]}, "method": {"name": "DD-RSH-CAM supercell at one k-point, with the atoms held where r²SCAN+rVV10 left them after a search in PBEsol, and corrected for its size", "program": "VASP 6.6.1, with our DFT code for the band gap and the permittivities, and pydefect 0.10.1 for the correction", "known_error": "Four deep acceptors' levels were 0.4 to 1.2 eV deeper than measured."}, "notes": ["Only the nearest neighbours are listed, so longer bonds may be left out.", "A shallow level's depth isn't the hybrid's own, since the model takes its mass and permittivity from the study in r²SCAN.", "The remaining notes are on the crystal's structure and ground state.", "The gap in r²SCAN+rVV10 is typically 20 to 30% too narrow, by our tests.", "With spin–orbit coupling a gap in r²SCAN+rVV10 is usually too narrow, so it needn't be nearer the real one than the gap without."], "caution": "Some of these results are doubtful; see the notes after them.", "structure": {"cell": {"a": 4.204, "b": 21.059, "c": 5.909}, "sites": [["Zn", "2a", 0, 0, 0], ["Zn", "4d", 0, 0.2007, 0.0522], ["Zn", "4d", 0, 0.4113, 0.0535], ["Te", "4d", 0, 0.0953, 0.2894], ["Te", "4d", 0, 0.3048, 0.2916], ["S", "2b", 0, 0.5, 0.2928]], "relaxed_in": "r²SCAN+rVV10", "starting_structure": "a calculated one, made by putting other elements into a structure from the Materials Project or the Crystallography Open Database and relaxing it with the learned potential PET-OMat"}, "values": {"host_band_gap_eV": 2.36, "stable_charges": [0, -1], "transition_levels": [{"charges": "0/-1", "above_valence_band_eV": 0.05, "below_conduction_band_eV": 2.31, "kind": "shallow acceptor"}]}, "ground_state": {"method": "r²SCAN+rVV10", "program": "our DFT code", "energy_above_hull_meV_per_atom": 30, "magnetic_order": "none"}, "notes_on_the_results": {"notes": ["Charges from +1 to −1 were calculated, in a supercell of 50 atoms whose images lie 10.3 Å apart. There, at one mean-value k-point, away from Γ, VASP relaxed twelve defect structures with PBEsol, and then, with r²SCAN+rVV10, the best at each charge that the defect held. A relaxation stops, often at its first step in the second functional, once it is predicted to gain under 4 meV more in the first or 8 meV in the second, and that gain is counted. One that runs out of steps may have up to 50 meV left. The size correction (after Kumagai and Oba) uses a static permittivity of 10.1 to 10.5 by axis. Of three sites it is on the one that is lowest at a charge of −1, by 0.36 and 0.52 eV in PBEsol. Its other charges were started only there, and on another site its levels may differ.", "VASP then ran DD-RSH-CAM on two of the defect's structures and on the perfect cell, with the atoms held. Those are the states that were stable in r²SCAN or might become so, and the hybrid hasn't tested any other charge. The valence-band top is the perfect cell's highest level, moved by r²SCAN's step from its k-point to the true top, and the gap of 2.4 eV is DD-RSH-CAM's by our DFT code. These values leave out spin–orbit coupling, which narrows the ground state's gap by 0.16 eV. DD-RSH-CAM's share of exact exchange falls from 100% at short range to 13% at long range, which is the inverse of the crystal's electronic permittivity, and is half way between at 0.4 Å.", "As the Fermi level rises through the gap, the defect's charge goes from 0 to −1. (0/−1) is shallow: no deeper state of its hole was found, and a hydrogen-like model with a calculated band mass of 0.38 free-electron masses binds it by roughly 0.049 eV. No positive state was found to be stable in the gap.", "Counting from the valence-band top, the study from r²SCAN+rVV10's energies, in HSE06's gap of 2.0 eV, has (0/−1) shallow, about 0.049 eV from the valence-band top by a hydrogen-like model.", "At a charge of −1, it has 2 S at 2.50 Å and 2 Te at 2.73 Å, where Zn had 2 S at 2.43 Å and 2 Te at 2.64 Å.", "In DD-RSH-CAM some of the charge is in a band at a charge of 0, so that state is left out.", "These further numbers aren't settled. A state at a charge of 0 isn't counted, since some of the charge is in a band. If it is counted, then by DD-RSH-CAM's own states, at 0 and −1, (0/−1) lies 0.21 eV above the valence-band top. The energy of so spread a hole depends on the cell. At its one k-point, the perfect crystal's highest filled level lies 0.21 eV below the valence-band top, and the hole gains up to 0.22 eV by exchange with itself."]}, "run_times": {"this_property": ["Our DFT code, r²SCAN DFPT permittivity and Born charges with their ground state (10 atoms, 96 k-points, 432-point k-mesh for the density and further k-points of its own for the field's response): 1.8 min on 16 vCPUs (AMD EPYC).", "Our DFT code, RPA@r²SCAN dielectric matrix at one q-point with its ground state (10 atoms, 9 k-points, 1,091 empty bands, 150 eV screening cutoff): 64 s on 16 vCPUs (AMD EPYC).", "Our DFT code, DD-RSH-CAM single point (10 atoms, 64 k-points): 2.1 min on 16 vCPUs (AMD EPYC).", "Our DFT code, DD-RSH-CAM's screened stand-in single point with band energies (10 atoms, 64 k-points, bands at 1 k-point): 2.7 min on 16 vCPUs (AMD EPYC).", "Our DFT code, r²SCAN single point, 2 runs (10 atoms): 11 s (40 k-points) and 23 s (200 k-points) on 4 vCPUs (AMD EPYC).", "Our DFT code, r²SCAN single point with band energies, 3 runs (10 atoms): from 10 s (40 k-points, bands at 8 k-points) to 23 s (40 k-points, bands at 60 k-points) on 4 vCPUs, summing to 46 s.", "Our DFT code, HSE06 single point with band energies (10 atoms, 48 k-points, bands at 1 k-point): 91 s on 16 vCPUs (AMD EPYC).", "Our DFT code, r²SCAN DFPT Γ-point phonons, permittivity and Born charges with their ground state (10 atoms, 64 k-points, 432-point k-mesh for the density and further k-points of its own for the field's response): 7.2 min on 4 vCPUs (Intel Xeon Platinum 8488C).", "pydefect, finite-size charge corrections, 12 runs: 2 s each on 4 vCPUs (AMD EPYC), summing to 24 s.", "Its runs, timed or not, include those on the perfect crystal, and the semilocal search for the defect's structures."]}}